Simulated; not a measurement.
{"pair": "Si–K", "atomic_numbers": [14, 19], "series": ["Short-range repulsion between Si and another atom", "Short-range repulsion between K and another atom"], "about": "The energy of two neutral atoms as they're pushed together, over that of the separate atoms in the same method. It sets how an ion scatters and slows in plasma etching, sputtering and implantation. Each value is that of the lowest electronic state found with the nuclei at rest. A real collision can be too fast to stay in that state, and can eject electrons, and in a solid the neighbours change the last few eV.", "method": "All-electron calculations in PySCF, spin-unrestricted, with scalar relativity (spin-free X2C), Gaussian nuclei, density fitting and no spin–orbit coupling. The basis is Dyall's uncontracted all-electron triple-zeta one, to which we added even-tempered diffuse functions, and d and f functions in its gaps. It has no counterpoise correction. Of the functionals, r²SCAN is the main one, and only ωB97M-V has a term for dispersion.", "search": "At each distance r²SCAN searched the spins and the numbers of filled σ, π, δ and φ orbitals, in the like double-zeta basis, with real orbitals and the symmetry C2v. It moved one electron at a time, tried the neighbouring distances' configurations and orbitals, and tried opposite spins on the two atoms. The other methods ranked up to twelve of its configurations within 2 eV of its lowest, in that basis. Its own lowest few and each of theirs were then run in the triple-zeta basis, where each method gives its lowest. They all start from r²SCAN's orbitals, so they can miss a state that it puts higher or lacks, as where Hartree–Fock would part the two spins further, or slide into another of the same symmetry. No solution's stability was tested, so one may be a saddle point, and too high. For each free atom, up to eight within 2 eV were run in every method. A d-block atom was also run from every high-spin filling of its s and d orbitals, and of their hybrids. Under about 100 eV, Hartree–Fock then made a like search of its own for the pair, and gives the lower of its two results. MP2 and CCSD(T) weren't run on that search's states.", "correlated_methods": "CCSD(T) is unrestricted MP2 in the triple-zeta basis, plus the difference between CCSD(T) and MP2 in the double-zeta one, without its highest empty orbitals. For the pair it's the lowest over the configurations that are lowest in r²SCAN, ωB97M-V or MP2. A run with an amplitude over 0.6 has broken down, and isn't counted, for the pair or for an atom. CCSD(T) also needs the same Hartree–Fock determinant in both bases. So under 100 eV it isn't given where a jump in the difference between their MP2 correlation energies suggests otherwise, as at about 0.2% of points. MP2 and CCSD(T) correlate all 33 electrons.", "formulas": "ZBL, Kr–C and Molière aren't calculations of this pair. They're the general screened Coulomb formulas that simulators of sputtering and implantation use, with the last two on Firsov's screening length, as in SDTrimSP's manual (Mutzke et al., report IPP 2019-02).", "numerical_checks": "A sample of 89 pairs was searched again, about twice as widely. Atoms with open d shells are the hardest to search, and there is one such atom in 39 of those pairs, and two in 14. Of the sample's 1845 distances, the second search was over 0.05 eV lower at 5 (at worst by 0.08 eV, for Mg–La at 2.2 Å, or 4% of its energy of 2.11 eV), and the first at 4 (at worst by 0.12 eV, for Br–Zr at 2 Å, or 7.1% of its energy of -1.67 eV). At 24 test geometries of 12 pairs, a much finer grid, exact integrals on the same density, and dropping fewer nearly dependent functions each moved r²SCAN's repulsion by at most 0.004 eV, and at most 0.7%.", "lab_check": "This sort of pair hasn't been checked against measurements, which we have only for pairs of noble gases. Pairs of noble gases missed our check against 26 curves of 14 pairs, which were fitted to the scattering of fast beams between 1954 and 1974, and mostly come from one review (Leonas, Sov. Phys. Usp. 15, 266 (1973)). At the middles of those curves, from 0.4 to 78 eV, r²SCAN's closest approach is off by a mean 5.4% (the mark was 5%, the signed mean is +3.7% and the worst 13%), CCSD(T)'s by 5.4% and the ZBL formula's by 9.7%. In its changes between pairs, of a mean 0.61 Å, r²SCAN is off by 21% (the mark was a third), with the right sign in 219 of the 222 over 0.1 Å.", "free_atoms_in_r²SCAN": {"Si": {"spin": 2, "highest_filled_level_eV": -4.9}, "K": {"spin": 1, "highest_filled_level_eV": -2.59}}, "energies_eV": [{"distance_Å": 0.15, "r²SCAN": 9539.5, "LDA": 9523.8, "PBE0": 9538.3, "ωB97M-V": 9543.0, "Hartree–Fock": 9552.1, "MP2": 9542.9, "CCSD(T)": 9544.1, "ZBL": 9171.1, "Kr–C": 9440.8, "Molière": 9049.8}, {"distance_Å": 0.2, "r²SCAN": 5486.3, "LDA": 5472.6, "PBE0": 5484.7, "ωB97M-V": 5488.4, "Hartree–Fock": 5496.0, "MP2": 5487.2, "CCSD(T)": 5488.6, "ZBL": 5312.8, "Kr–C": 5533.5, "Molière": 5333.1}, {"distance_Å": 0.25, "r²SCAN": 3455.3, "LDA": 3442.8, "PBE0": 3453.7, "ωB97M-V": 3456.7, "Hartree–Fock": 3463.5, "MP2": 3455.6, "CCSD(T)": 3456.8, "ZBL": 3340.2, "Kr–C": 3534.7, "Molière": 3448.3}, {"distance_Å": 0.3, "r²SCAN": 2356.8, "LDA": 2345.1, "PBE0": 2355.1, "ωB97M-V": 2357.7, "Hartree–Fock": 2364.6, "MP2": 2357.1, "CCSD(T)": 2358.1, "ZBL": 2218.2, "Kr–C": 2387.3, "Molière": 2375.6}, {"distance_Å": 0.35, "r²SCAN": 1706.2, "LDA": 1695.8, "PBE0": 1705.5, "ωB97M-V": 1707.4, "Hartree–Fock": 1717.2, "MP2": 1708.0, "CCSD(T)": 1709.2, "ZBL": 1533.8, "Kr–C": 1676.7, "Molière": 1713.0}, {"distance_Å": 0.4, "r²SCAN": 1220.4, "LDA": 1212.2, "PBE0": 1219.7, "ωB97M-V": 1221.1, "Hartree–Fock": 1228.0, "MP2": 1221.3, "CCSD(T)": 1222.0, "ZBL": 1094.4, "Kr–C": 1212.6, "Molière": 1277.3}, {"distance_Å": 0.45, "r²SCAN": 884.2, "LDA": 877.6, "PBE0": 883.8, "ωB97M-V": 884.9, "Hartree–Fock": 890.5, "MP2": 884.7, "CCSD(T)": 885.2, "ZBL": 801.1, "Kr–C": 897.4, "Molière": 976.6}, {"distance_Å": 0.5, "r²SCAN": 657.3, "LDA": 651.8, "PBE0": 657.1, "ωB97M-V": 658.0, "Hartree–Fock": 662.9, "MP2": 657.8, "CCSD(T)": 658.1, "ZBL": 598.8, "Kr–C": 676.8, "Molière": 761.1}, {"distance_Å": 0.6, "r²SCAN": 391.9, "LDA": 387.4, "PBE0": 391.8, "ωB97M-V": 392.4, "Hartree–Fock": 396.9, "MP2": 392.4, "CCSD(T)": 392.5, "ZBL": 351.8, "Kr–C": 402.8, "Molière": 481.5}, {"distance_Å": 0.7, "r²SCAN": 254.4, "LDA": 250.5, "PBE0": 254.2, "ωB97M-V": 254.7, "Hartree–Fock": 258.9, "MP2": 255.0, "CCSD(T)": 254.9, "ZBL": 217.6, "Kr–C": 251.5, "Molière": 316.2}, {"distance_Å": 0.8, "r²SCAN": 175.0, "LDA": 172.0, "PBE0": 175.0, "ωB97M-V": 175.5, "Hartree–Fock": 178.9, "MP2": 175.9, "CCSD(T)": 175.8, "ZBL": 139.8, "Kr–C": 163.0, "Molière": 212.9}, {"distance_Å": 0.9, "r²SCAN": 121.6, "LDA": 119.2, "PBE0": 121.7, "ωB97M-V": 122.4, "Hartree–Fock": 125.8, "MP2": 122.9, "CCSD(T)": 122.9, "ZBL": 92.52, "Kr–C": 108.8, "Molière": 145.9}, {"distance_Å": 1.0, "r²SCAN": 82.4, "LDA": 79.99, "PBE0": 82.41, "ωB97M-V": 82.78, "Hartree–Fock": 86.4, "MP2": 83.07, "CCSD(T)": 83.19, "ZBL": 62.69, "Kr–C": 74.35, "Molière": 101.4}, {"distance_Å": 1.1, "r²SCAN": 54.44, "LDA": 52.43, "PBE0": 54.5, "ωB97M-V": 54.78, "Hartree–Fock": 58.22, "MP2": 55.06, "CCSD(T)": 55.21, "ZBL": 43.32, "Kr–C": 51.77, "Molière": 71.15}, {"distance_Å": 1.2, "r²SCAN": 35.96, "LDA": 34.3, "PBE0": 36.07, "ωB97M-V": 36.28, "Hartree–Fock": 39.42, "MP2": 36.74, "CCSD(T)": 36.79, "ZBL": 30.44, "Kr–C": 36.59, "Molière": 50.37}, {"distance_Å": 1.3, "r²SCAN": 23.97, "LDA": 22.6, "PBE0": 24.12, "ωB97M-V": 24.28, "Hartree–Fock": 27.12, "MP2": 24.67, "CCSD(T)": 24.78, "ZBL": 21.71, "Kr–C": 26.18, "Molière": 35.91}, {"distance_Å": 1.4, "r²SCAN": 16.21, "LDA": 15.06, "PBE0": 16.39, "ωB97M-V": 16.51, "Hartree–Fock": 19.09, "MP2": 16.92, "CCSD(T)": 17.01, "ZBL": 15.69, "Kr–C": 18.92, "Molière": 25.75}, {"distance_Å": 1.5, "r²SCAN": 11.14, "LDA": 10.15, "PBE0": 11.32, "ωB97M-V": 11.42, "Hartree–Fock": 13.78, "MP2": 11.85, "CCSD(T)": 11.91, "ZBL": 11.49, "Kr–C": 13.78, "Molière": 18.56}, {"distance_Å": 1.6, "r²SCAN": 7.768, "LDA": 6.9, "PBE0": 7.947, "ωB97M-V": 8.03, "Hartree–Fock": 10.2, "MP2": 8.458, "CCSD(T)": 8.499, "ZBL": 8.501, "Kr–C": 10.11, "Molière": 13.44}, {"distance_Å": 1.8, "r²SCAN": 3.864, "LDA": 3.159, "PBE0": 4.009, "ωB97M-V": 4.056, "Hartree–Fock": 5.922, "MP2": 4.465, "CCSD(T)": 4.464, "ZBL": 4.805, "Kr–C": 5.523, "Molière": 7.129}, {"distance_Å": 2.0, "r²SCAN": 1.869, "LDA": 1.27, "PBE0": 1.963, "ωB97M-V": 1.962, "Hartree–Fock": 3.552, "MP2": 2.348, "CCSD(T)": 2.305, "ZBL": 2.818, "Kr–C": 3.066, "Molière": 3.827}, {"distance_Å": 2.2, "r²SCAN": 0.28, "LDA": -0.103, "PBE0": 0.377, "ωB97M-V": 0.588, "Hartree–Fock": 1.503, "MP2": 0.557, "CCSD(T)": 0.646, "ZBL": 1.705, "Kr–C": 1.723, "Molière": 2.076}, {"distance_Å": 2.4, "r²SCAN": -0.794, "LDA": -1.049, "PBE0": -0.691, "ωB97M-V": -0.52, "Hartree–Fock": 0.201, "MP2": -0.57, "CCSD(T)": -0.49, "ZBL": 1.059, "Kr–C": 0.977, "Molière": 1.135}, {"distance_Å": 2.6, "r²SCAN": -1.394, "LDA": -1.546, "PBE0": -1.274, "ωB97M-V": -1.129, "Hartree–Fock": -0.549, "MP2": -1.186, "CCSD(T)": -1.117, "ZBL": 0.672, "Kr–C": 0.559, "Molière": 0.625}], "closest_approach": {"about": "The turning point of a head-on collision with that energy in the centre-of-mass frame, by interpolating each method's energies.", "values": [{"energy_eV": 1, "distance_Å": {"r²SCAN": 2.101, "LDA": 2.034, "PBE0": 2.113, "ωB97M-V": 2.135, "Hartree–Fock": 2.266, "MP2": 2.143, "CCSD(T)": 2.151, "ZBL": 2.425, "Kr–C": 2.392, "Molière": 2.442}, "formulas'_errors_in_%_of_r²SCAN's_distance": {"ZBL": 15.4, "Kr–C": 13.8, "Molière": 16.2}, "of_the_methods_but_Hartree–Fock": {"spread_in_%_of_r²SCAN's_distance": 5.5, "against_ZBL": "all stop the atoms closer together"}}, {"energy_eV": 3, "distance_Å": {"r²SCAN": 1.876, "LDA": 1.813, "PBE0": 1.888, "ωB97M-V": 1.888, "Hartree–Fock": 2.049, "MP2": 1.932, "CCSD(T)": 1.928, "ZBL": 1.976, "Kr–C": 2.008, "Molière": 2.079}, "formulas'_errors_in_%_of_r²SCAN's_distance": {"ZBL": 5.3, "Kr–C": 7.0, "Molière": 10.8}, "of_the_methods_but_Hartree–Fock": {"spread_in_%_of_r²SCAN's_distance": 6.4, "against_ZBL": "all stop the atoms closer together"}}, {"energy_eV": 10, "distance_Å": {"r²SCAN": 1.53, "LDA": 1.504, "PBE0": 1.535, "ωB97M-V": 1.537, "Hartree–Fock": 1.607, "MP2": 1.55, "CCSD(T)": 1.551, "ZBL": 1.546, "Kr–C": 1.604, "Molière": 1.693}, "formulas'_errors_in_%_of_r²SCAN's_distance": {"ZBL": 1.0, "Kr–C": 4.8, "Molière": 10.7}, "of_the_methods_but_Hartree–Fock": {"spread_in_%_of_r²SCAN's_distance": 3.1, "against_ZBL": "they disagree on the sign"}}, {"energy_eV": 30, "distance_Å": {"r²SCAN": 1.244, "LDA": 1.232, "PBE0": 1.245, "ωB97M-V": 1.247, "Hartree–Fock": 1.272, "MP2": 1.25, "CCSD(T)": 1.251, "ZBL": 1.204, "Kr–C": 1.259, "Molière": 1.354}, "formulas'_errors_in_%_of_r²SCAN's_distance": {"ZBL": -3.2, "Kr–C": 1.2, "Molière": 8.8}, "of_the_methods_but_Hartree–Fock": {"spread_in_%_of_r²SCAN's_distance": 1.5, "against_ZBL": "all stop the atoms farther apart"}}, {"energy_eV": 100, "distance_Å": {"r²SCAN": 0.951, "LDA": 0.945, "PBE0": 0.951, "ωB97M-V": 0.952, "Hartree–Fock": 0.962, "MP2": 0.953, "CCSD(T)": 0.954, "ZBL": 0.881, "Kr–C": 0.922, "Molière": 1.004}, "formulas'_errors_in_%_of_r²SCAN's_distance": {"ZBL": -7.4, "Kr–C": -3.1, "Molière": 5.5}, "of_the_methods_but_Hartree–Fock": {"spread_in_%_of_r²SCAN's_distance": 0.9, "against_ZBL": "all stop the atoms farther apart"}}, {"energy_eV": 300, "distance_Å": {"r²SCAN": 0.66, "LDA": 0.657, "PBE0": 0.66, "ωB97M-V": 0.66, "Hartree–Fock": 0.664, "MP2": 0.66, "CCSD(T)": 0.66, "ZBL": 0.632, "Kr–C": 0.662, "Molière": 0.713}, "formulas'_errors_in_%_of_r²SCAN's_distance": {"ZBL": -4.2, "Kr–C": 0.2, "Molière": 8.0}, "of_the_methods_but_Hartree–Fock": {"spread_in_%_of_r²SCAN's_distance": 0.6, "against_ZBL": "all stop the atoms farther apart"}}, {"energy_eV": 1000, "distance_Å": {"r²SCAN": 0.4305, "LDA": 0.4294, "PBE0": 0.4304, "ωB97M-V": 0.4306, "Hartree–Fock": 0.4315, "MP2": 0.4306, "CCSD(T)": 0.4307, "ZBL": 0.4141, "Kr–C": 0.4316, "Molière": 0.4454}, "formulas'_errors_in_%_of_r²SCAN's_distance": {"ZBL": -3.8, "Kr–C": 0.3, "Molière": 3.5}, "of_the_methods_but_Hartree–Fock": {"spread_in_%_of_r²SCAN's_distance": 0.3, "against_ZBL": "all stop the atoms farther apart"}}, {"energy_eV": 3000, "distance_Å": {"r²SCAN": 0.2675, "LDA": 0.2669, "PBE0": 0.2674, "ωB97M-V": 0.2675, "Hartree–Fock": 0.2678, "MP2": 0.2675, "CCSD(T)": 0.2675, "ZBL": 0.2626, "Kr–C": 0.2702, "Molière": 0.2679}, "formulas'_errors_in_%_of_r²SCAN's_distance": {"ZBL": -1.8, "Kr–C": 1.0, "Molière": 0.2}, "of_the_methods_but_Hartree–Fock": {"spread_in_%_of_r²SCAN's_distance": 0.2, "against_ZBL": "all stop the atoms farther apart"}}]}, "momentum_transfer_cross_section": {"about": "The classical scattering integral of 1 − cos θ over the impact area, at that energy in the centre-of-mass frame, by our own quadrature. A calculated curve counts only where it's positive, so the pair's attraction is left out. The nuclear stopping is the energy that the moving atom loses to one at rest, integrated over the impact area, and so is that area times half its loss in a head-on collision. It's for the elements' mean masses, and leaves out electronic stopping.", "values": [{"energy_eV": 100, "area_Å²": {"r²SCAN": 3.4, "LDA": 3.35, "PBE0": 3.4, "ωB97M-V": 3.4, "Hartree–Fock": 3.48, "MP2": 3.41, "CCSD(T)": 3.41, "ZBL": 2.98, "Kr–C": 3.27, "Molière": 3.86}, "formulas'_errors_in_%_of_r²SCAN's_area": {"ZBL": -12.3, "Kr–C": -3.7, "Molière": 13.6}, "nuclear_stopping": {"Si on K": {"energy_in_the_laboratory_eV": 172, "eV_Å²": {"r²SCAN": 284.0, "ZBL": 249.0}}, "K on Si": {"energy_in_the_laboratory_eV": 239, "eV_Å²": {"r²SCAN": 395.0, "ZBL": 347.0}}}}, {"energy_eV": 300, "area_Å²": {"r²SCAN": 1.82, "LDA": 1.8, "PBE0": 1.82, "ωB97M-V": 1.83, "Hartree–Fock": 1.85, "MP2": 1.83, "CCSD(T)": 1.83, "ZBL": 1.6, "Kr–C": 1.75, "Molière": 2.07}, "formulas'_errors_in_%_of_r²SCAN's_area": {"ZBL": -12.4, "Kr–C": -4.0, "Molière": 13.4}, "nuclear_stopping": {"Si on K": {"energy_in_the_laboratory_eV": 515, "eV_Å²": {"r²SCAN": 457.0, "ZBL": 401.0}}, "K on Si": {"energy_in_the_laboratory_eV": 718, "eV_Å²": {"r²SCAN": 637.0, "ZBL": 558.0}}}}, {"energy_eV": 1000, "area_Å²": {"r²SCAN": 0.781, "LDA": 0.776, "PBE0": 0.781, "ωB97M-V": 0.781, "Hartree–Fock": 0.785, "MP2": 0.781, "CCSD(T)": 0.781, "ZBL": 0.723, "Kr–C": 0.79, "Molière": 0.881}, "formulas'_errors_in_%_of_r²SCAN's_area": {"ZBL": -7.4, "Kr–C": 1.2, "Molière": 12.8}, "nuclear_stopping": {"Si on K": {"energy_in_the_laboratory_eV": 1718, "eV_Å²": {"r²SCAN": 653.0, "ZBL": 605.0}}, "K on Si": {"energy_in_the_laboratory_eV": 2392, "eV_Å²": {"r²SCAN": 909.0, "ZBL": 842.0}}}}, {"energy_eV": 3000, "area_Å²": {"r²SCAN": 0.334, "LDA": 0.332, "PBE0": 0.334, "ωB97M-V": 0.334, "Hartree–Fock": 0.335, "MP2": 0.334, "CCSD(T)": 0.334, "ZBL": 0.312, "Kr–C": 0.335, "Molière": 0.343}, "formulas'_errors_in_%_of_r²SCAN's_area": {"ZBL": -6.7, "Kr–C": 0.3, "Molière": 2.8}, "nuclear_stopping": {"Si on K": {"energy_in_the_laboratory_eV": 5155, "eV_Å²": {"r²SCAN": 838.0, "ZBL": 782.0}}, "K on Si": {"energy_in_the_laboratory_eV": 7176, "eV_Å²": {"r²SCAN": 1170.0, "ZBL": 1090.0}}}}]}, "electronic_states": {"about": "In r²SCAN. The screening is the energy as a share of the bare nuclei's repulsion. The spin is the excess of electrons with one spin over those with the other, or 2S. Where S² is well over S(S + 1), the determinant mixes several spin states, and its spin needn't be the true ground state's. Other methods' spins are given where their lowest configuration's differs. A dipole is positive if the second atom's end is. The next configuration's energy is over the lowest's, and is given only where one that was run lies within 1 eV. It has to differ in its numbers of σ, π, δ or φ electrons, or of doubly filled orbitals.", "values": [{"distance_Å": 0.15, "screening": 0.374, "electrons": "16 σ, 13 π, 4 δ", "spin": 3, "S²": 3.75, "highest_filled_level_eV": -3.61, "dipole_D": -1.24, "spin_in_other_methods": {"ωB97M-V": 1, "CCSD(T)": 1}, "next_configuration_eV": 0.42, "starts_tried": 12}, {"distance_Å": 0.2, "screening": 0.286, "electrons": "17 σ, 12 π, 4 δ", "spin": 1, "S²": 0.75, "highest_filled_level_eV": -2.56, "dipole_D": -2.55, "next_configuration_eV": 0.54, "starts_tried": 6}, {"distance_Å": 0.25, "screening": 0.226, "electrons": "17 σ, 12 π, 4 δ", "spin": 1, "S²": 0.75, "highest_filled_level_eV": -2.36, "dipole_D": -3.09, "next_configuration_eV": 0.44, "starts_tried": 6}, {"distance_Å": 0.3, "screening": 0.185, "electrons": "17 σ, 12 π, 4 δ", "spin": 1, "S²": 0.75, "highest_filled_level_eV": -2.27, "dipole_D": -3.47, "next_configuration_eV": 0.31, "starts_tried": 8}, {"distance_Å": 0.35, "screening": 0.156, "electrons": "17 σ, 12 π, 4 δ", "spin": 1, "S²": 0.75, "highest_filled_level_eV": -2.24, "dipole_D": 1.83, "starts_tried": 8}, {"distance_Å": 0.4, "screening": 0.127, "electrons": "18 σ, 12 π, 3 δ", "spin": 1, "S²": 0.75, "highest_filled_level_eV": -6.59, "dipole_D": 1.26, "next_configuration_eV": 0.17, "starts_tried": 8}, {"distance_Å": 0.45, "screening": 0.104, "electrons": "18 σ, 12 π, 3 δ", "spin": 1, "S²": 0.75, "highest_filled_level_eV": -6.69, "dipole_D": 1.24, "starts_tried": 7}, {"distance_Å": 0.5, "screening": 0.0858, "electrons": "18 σ, 12 π, 3 δ", "spin": 1, "S²": 0.75, "highest_filled_level_eV": -6.18, "dipole_D": 1.34, "starts_tried": 7}, {"distance_Å": 0.6, "screening": 0.0614, "electrons": "18 σ, 12 π, 3 δ", "spin": 1, "S²": 0.75, "highest_filled_level_eV": -4.21, "dipole_D": 1.83, "starts_tried": 15}, {"distance_Å": 0.7, "screening": 0.0465, "electrons": "18 σ, 12 π, 3 δ", "spin": 1, "S²": 0.75, "highest_filled_level_eV": -2.9, "dipole_D": 2.2, "spin_in_other_methods": {"Hartree–Fock": 3}, "next_configuration_eV": 0.61, "starts_tried": 19}, {"distance_Å": 0.8, "screening": 0.0366, "electrons": "18 σ, 13 π, 2 δ", "spin": 3, "S²": 3.77, "highest_filled_level_eV": -3.16, "dipole_D": 4.23, "next_configuration_eV": 0.85, "starts_tried": 18}, {"distance_Å": 0.9, "screening": 0.0286, "electrons": "18 σ, 14 π, 1 δ", "spin": 3, "S²": 3.78, "highest_filled_level_eV": -3.35, "dipole_D": 4.12, "starts_tried": 16}, {"distance_Å": 1.0, "screening": 0.0215, "electrons": "18 σ, 15 π", "spin": 1, "S²": 0.82, "highest_filled_level_eV": -2.61, "dipole_D": 4.45, "next_configuration_eV": 0.22, "starts_tried": 17}, {"distance_Å": 1.1, "screening": 0.0156, "electrons": "18 σ, 15 π", "spin": 1, "S²": 0.77, "highest_filled_level_eV": -2.68, "dipole_D": 4.76, "starts_tried": 15}, {"distance_Å": 1.2, "screening": 0.0113, "electrons": "18 σ, 15 π", "spin": 1, "S²": 0.77, "highest_filled_level_eV": -2.78, "dipole_D": 5.1, "starts_tried": 14}, {"distance_Å": 1.3, "screening": 0.00814, "electrons": "18 σ, 15 π", "spin": 1, "S²": 0.77, "highest_filled_level_eV": -2.87, "dipole_D": 5.44, "starts_tried": 14}, {"distance_Å": 1.4, "screening": 0.00593, "electrons": "18 σ, 15 π", "spin": 1, "S²": 0.77, "highest_filled_level_eV": -2.93, "dipole_D": 5.74, "starts_tried": 14}, {"distance_Å": 1.5, "screening": 0.00436, "electrons": "18 σ, 15 π", "spin": 1, "S²": 0.77, "highest_filled_level_eV": -2.95, "dipole_D": 5.98, "starts_tried": 13}, {"distance_Å": 1.6, "screening": 0.00324, "electrons": "18 σ, 15 π", "spin": 1, "S²": 0.77, "highest_filled_level_eV": -2.94, "dipole_D": 6.16, "starts_tried": 12}, {"distance_Å": 1.8, "screening": 0.00182, "electrons": "18 σ, 15 π", "spin": 1, "S²": 0.77, "highest_filled_level_eV": -2.87, "dipole_D": 6.4, "next_configuration_eV": 0.83, "starts_tried": 11}, {"distance_Å": 2.0, "screening": 0.000976, "electrons": "18 σ, 15 π", "spin": 1, "S²": 0.77, "highest_filled_level_eV": -2.79, "dipole_D": 6.64, "spin_in_other_methods": {"Hartree–Fock": 3}, "next_configuration_eV": 0.15, "starts_tried": 15}, {"distance_Å": 2.2, "screening": 0.000161, "electrons": "19 σ, 14 π", "spin": 3, "S²": 3.75, "highest_filled_level_eV": -3.12, "dipole_D": 6.35, "next_configuration_eV": 0.51, "starts_tried": 13}, {"distance_Å": 2.4, "screening": -0.000497, "electrons": "19 σ, 14 π", "spin": 3, "S²": 3.75, "highest_filled_level_eV": -3.33, "dipole_D": 7.42, "starts_tried": 14}, {"distance_Å": 2.6, "screening": -0.000946, "electrons": "19 σ, 14 π", "spin": 3, "S²": 3.75, "highest_filled_level_eV": -3.47, "dipole_D": 8.21, "starts_tried": 14}]}, "convergence_with_the_basis": [{"distance_Å": 0.25, "r²SCAN_eV": {"double_zeta": 3484.7, "triple_zeta": 3455.3, "quadruple_zeta": 3453.0}, "triple_over_quadruple_in_%": 0.1}, {"distance_Å": 0.7, "r²SCAN_eV": {"double_zeta": 258.3, "triple_zeta": 254.4, "quadruple_zeta": 254.2}, "triple_over_quadruple_in_%": 0.1}, {"distance_Å": 1.2, "r²SCAN_eV": {"double_zeta": 36.53, "triple_zeta": 35.96, "quadruple_zeta": 35.89}, "triple_over_quadruple_in_%": 0.2}, {"distance_Å": 1.8, "r²SCAN_eV": {"double_zeta": 4.055, "triple_zeta": 3.864, "quadruple_zeta": 3.84}, "triple_over_quadruple_in_%": 0.6}], "against_VASP": {"about": "How close VASP's PAW files can come. These are other runs than those above: r²SCAN without spin and with Fermi smearing of 0.3 eV, for the pair and its atoms, so that both codes treat spin and occupations alike. The values are free energies. VASP had its PBE-made files, a cubic box of 11 Å and the stated cutoff. Its error is against PySCF with all electrons, and includes those of its frozen cores, its overlapping spheres, its cutoff and its box, and that of PySCF's basis. The box's reached 3.5% in tests with Cs, at 3 eV. VASP's error is given as a percentage only where the all-electron repulsion is over 3 eV. A null is a run that didn't converge or finish, as VASP's may not where its spheres overlap far.", "values": [{"distance_Å": 0.7, "all_electrons_eV": 254.3, "VASP_eV": {"Si and K_pv at 400 eV": 97.26, "Si and K_sv at 400 eV": 155.2, "Si_sv_GW and K_sv_GW at 900 eV": 343.9}, "error_in_%": {"Si and K_pv at 400 eV": -61.8, "Si and K_sv at 400 eV": -39.0, "Si_sv_GW and K_sv_GW at 900 eV": 35.3}}, {"distance_Å": 0.8, "all_electrons_eV": 175.3, "VASP_eV": {"Si and K_pv at 400 eV": 63.05, "Si and K_sv at 400 eV": 109.9, "Si_sv_GW and K_sv_GW at 900 eV": 209.2}, "error_in_%": {"Si and K_pv at 400 eV": -64.0, "Si and K_sv at 400 eV": -37.3, "Si_sv_GW and K_sv_GW at 900 eV": 19.3}}, {"distance_Å": 0.9, "all_electrons_eV": 122.1, "VASP_eV": {"Si and K_pv at 400 eV": 43.19, "Si and K_sv at 400 eV": 80.6, "Si_sv_GW and K_sv_GW at 900 eV": 128.0}, "error_in_%": {"Si and K_pv at 400 eV": -64.6, "Si and K_sv at 400 eV": -34.0, "Si_sv_GW and K_sv_GW at 900 eV": 4.8}}, {"distance_Å": 1.0, "all_electrons_eV": 82.15, "VASP_eV": {"Si and K_pv at 400 eV": 31.7, "Si and K_sv at 400 eV": 59.06, "Si_sv_GW and K_sv_GW at 900 eV": 80.52}, "error_in_%": {"Si and K_pv at 400 eV": -61.4, "Si and K_sv at 400 eV": -28.1, "Si_sv_GW and K_sv_GW at 900 eV": -2.0}}, {"distance_Å": 1.1, "all_electrons_eV": 54.18, "VASP_eV": {"Si and K_pv at 400 eV": 24.63, "Si and K_sv at 400 eV": 42.57, "Si_sv_GW and K_sv_GW at 900 eV": 52.54}, "error_in_%": {"Si and K_pv at 400 eV": -54.5, "Si and K_sv at 400 eV": -21.4, "Si_sv_GW and K_sv_GW at 900 eV": -3.0}}, {"distance_Å": 1.2, "all_electrons_eV": 35.7, "VASP_eV": {"Si and K_pv at 400 eV": 19.71, "Si and K_sv at 400 eV": 30.35, "Si_sv_GW and K_sv_GW at 900 eV": 35.03}, "error_in_%": {"Si and K_pv at 400 eV": -44.8, "Si and K_sv at 400 eV": -15.0, "Si_sv_GW and K_sv_GW at 900 eV": -1.9}}, {"distance_Å": 1.3, "all_electrons_eV": 23.72, "VASP_eV": {"Si and K_pv at 400 eV": 15.83, "Si and K_sv at 400 eV": 21.53, "Si_sv_GW and K_sv_GW at 900 eV": 23.54}, "error_in_%": {"Si and K_pv at 400 eV": -33.3, "Si and K_sv at 400 eV": -9.2, "Si_sv_GW and K_sv_GW at 900 eV": -0.8}}, {"distance_Å": 1.4, "all_electrons_eV": 15.97, "VASP_eV": {"Si and K_pv at 400 eV": 12.58, "Si and K_sv at 400 eV": 15.25, "Si_sv_GW and K_sv_GW at 900 eV": 15.94}, "error_in_%": {"Si and K_pv at 400 eV": -21.2, "Si and K_sv at 400 eV": -4.5, "Si_sv_GW and K_sv_GW at 900 eV": -0.2}}, {"distance_Å": 1.5, "all_electrons_eV": 10.91, "VASP_eV": {"Si and K_pv at 400 eV": 9.8, "Si and K_sv at 400 eV": 10.79, "Si_sv_GW and K_sv_GW at 900 eV": 10.93}, "error_in_%": {"Si and K_pv at 400 eV": -10.2, "Si and K_sv at 400 eV": -1.1, "Si_sv_GW and K_sv_GW at 900 eV": 0.2}}, {"distance_Å": 1.6, "all_electrons_eV": 7.544, "VASP_eV": {"Si and K_pv at 400 eV": 7.465, "Si and K_sv at 400 eV": 7.623, "Si_sv_GW and K_sv_GW at 900 eV": 7.587}, "error_in_%": {"Si and K_pv at 400 eV": -1.0, "Si and K_sv at 400 eV": 1.0, "Si_sv_GW and K_sv_GW at 900 eV": 0.6}}, {"distance_Å": 1.8, "all_electrons_eV": 3.643, "VASP_eV": {"Si and K_pv at 400 eV": 4.042, "Si and K_sv at 400 eV": 3.762, "Si_sv_GW and K_sv_GW at 900 eV": 3.693}, "error_in_%": {"Si and K_pv at 400 eV": 10.9, "Si and K_sv at 400 eV": 3.3, "Si_sv_GW and K_sv_GW at 900 eV": 1.4}}, {"distance_Å": 2.0, "all_electrons_eV": 1.63, "VASP_eV": {"Si and K_pv at 400 eV": 1.949, "Si and K_sv at 400 eV": 1.727, "Si_sv_GW and K_sv_GW at 900 eV": 1.681}}]}, "run_times": ["a free atom's levels in PySCF, in r²SCAN and then Hartree–Fock, to choose its frozen core, 2 runs (1 atoms): 2 to 3 s each on 16 vCPUs (AMD EPYC).", "all-electron runs of a free atom in PySCF: a search of its configurations in r²SCAN, and then LDA, PBE0, ωB97M-V, Hartree–Fock, MP2 and CCSD(T), 2 runs (1 atoms): 12 to 16 s each on 16 vCPUs (AMD EPYC).", "all-electron runs of the pair at each distance in PySCF: a search of its configurations in r²SCAN, and then LDA, PBE0, ωB97M-V, Hartree–Fock, MP2 and CCSD(T) (2 atoms): 2,961 s on 16 vCPUs (AMD EPYC).", "a search of the pair's configurations, in all-electron Hartree–Fock in PySCF (2 atoms): 184 s on 16 vCPUs (AMD EPYC).", "all-electron r²SCAN single points without spin in PySCF, of the pair and its atoms (2 atoms): 44 s on 16 vCPUs (Intel Xeon)."]}